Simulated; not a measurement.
{"formula": "Pt3Au3Te8", "space_group": "R-3m", "property": "optical response and colour of a metal", "method": {"name": "r²SCAN+rVV10", "program": "dft", "known_error": "In our tests on 21 metals, its reflectance near 633 nm missed the measured one by 4 percentage points in the median, but by 19 to 28 in copper, TiN and AuAl₂, and in an earlier test by 38 in VN."}, "notes": ["The spectrum is that of independent particles, without local fields or spin–orbit coupling. The free electrons' damping isn't calculated, but taken as 0.1 eV. The transitions between bands are smeared by 0.1 eV, and their lifetimes, which would smooth peaks and dips, are left out.", "A reflectance is a flat surface's at normal incidence, and the colour is that of its mirror reflection in daylight. They and ε are means over polarisations. The film is free-standing and has that mean ε, and the sunlight is AM1.5G. The sphere is far smaller than the wavelength, and a value for a range is a mean over photon energy. The dip is the lowest clear local minimum from 390 to 750 nm, and its place is only rough.", "r²SCAN+rVV10 puts the filled d bands of Au too high, so any transitions from them begin too low, in a true metal by some tenths of an eV.", "The lowest plasmon is taken as the first energy at which ε₁ rises through zero with an ε₂ under 2, or under 5 if that zero is sharp. The strongest peak of energy loss can lie far higher. Over 8 eV ε₁ often grazes zero, so the plasmon can be many eV wide, and another zero could have counted. Its energy hasn't been tested against measurement."], "values": {"unscreened_plasma_energy_of_free_electrons_eV": 2.67, "least_unscreened_plasma_energy_over_polarisations_eV": 2.61, "polarisation_of_plasmon_and_onset": "none, as they are those of the mean ε", "lowest_plasmon_eV": 16.89, "interband_onset_eV": null, "reflectance_percent": {"450 nm": 48, "550 nm": 44, "633 nm": 47, "650 nm": 48}, "permittivity_at_633_nm": {"ε1": 1.3, "ε2": 15}, "dip_in_reflectance": {"wavelength_nm": 580, "reflectance_percent": 43}, "interband_ε2": {"0.5 eV": 48, "0.75 eV": 34, "1 eV": 27, "1.25 eV": 22, "1.5 eV": 18, "2 eV": 14, "3 eV": 12, "5 eV": 9.2}, "colour_CIELAB": {"L*": 73, "a*": 0, "b*": -3, "C*": 3}, "sunlight_absorbed_by_an_opaque_piece_percent": 49, "daylight_through_a_10_nm_film_percent": 30, "width_of_hyperbolic_range_eV": 0.0, "absorption_of_a_small_sphere_in_water_um2_per_um3": {"400 to 700 nm": 17, "700 to 1350 nm": 6.5}, "mean_interband_ε2_from_800_to_2500_nm": 28}, "structure": {"cell": {"a": 8.097, "c": 19.759}, "sites": [["Pt", "9d", 0.5, 0, 0.5], ["Au", "3a", 0, 0, 0], ["Au", "6c", 0, 0, 0.3765], ["Te", "6c", 0, 0, 0.2375], ["Te", "18h", 0.1521, 0.8479, 0.0909]], "relaxed_in": "r²SCAN+rVV10", "starting_structure": "a calculated one from the Alexandria database"}, "ground_state": {"method": "r²SCAN+rVV10", "program": "dft", "energy_above_hull_meV_per_atom": 99, "magnetic_order": "none"}, "notes_on_the_results": {"notes": ["The free electrons' plasma energy is 2.67 eV (2.6 across c and 2.8 along c). The mean ε₁ first rises through zero at 0.86 eV, but with an ε₂ of 29 that is too damped to count as a plasmon. The lowest zero that is sharp, or has little loss, is the plasmon at 16.89 eV.", "Up to 8 eV, the mean ε₂ of the transitions between bands has a local peak of 9.7 at 5.2 eV. It is already over 1 at 0.3 eV, the lowest energy that is looked at, so no onset is given. A clear window, in which it stays under 1 just above the plasmon, is looked for only where the plasmon lies under 5 eV.", "Between 0.5 and 5 eV, a small sphere of it in water absorbs with its most prominent peak at 3.84 eV, where its cross-section for each volume is 48 μm² per μm³ and ε is −0.08 + 6.6i for the polarisation that absorbs most. The sphere's plasmon needs ε₁ near −3.5 and a small ε₂.", "From 3.34 eV to 3.86 eV, ε₁ is negative for one polarisation and positive for another, and that is the widest of several such stretches. But to count as hyperbolic it has to be larger in size than ε₂ in both, and no such range is 0.05 eV wide. Within that stretch it comes nearest at 3.60 eV, where ε is −0.71 + 7.7i across c and 0.52 + 7.2i along c."]}, "run_times": {"this_property": ["r²SCAN+rVV10 single point with independent-particle optics (14 atoms, 196 k-points, 98-point k-mesh for the optics, 239 bands, k·p interpolation between the k-points): 79 s on 16 vCPUs (Intel Xeon)."]}}